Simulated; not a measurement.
{"formula": "Y4IrTeSe2", "space_group": "P2/m", "property": "Bader charges", "method": {"name": "r²SCAN+rVV10, with Bader's analysis of the density", "program": "our DFT code", "known_error": "In our tests on over 100 crystals, our DFT code's and VASP's mean charges of an element differed by 0.01 e in the median, and by about 0.3 e at most, in perchlorates, where our DFT code's match a calculation with all the electrons."}, "notes": ["Sites are numbered by element in the order of the structure's list, and are given only where an element's atoms differ by 0.05 e or more.", "A Bader charge is not an oxidation state: in a salt it's usually smaller, and in an alloy it also counts how the atoms share the space.", "Our own script averages the atoms' charges, and gives any maximum of the density on a bond between two like atoms of a non-metal or metalloid to those atoms.", "Electrons between the atoms, as in an electride, count as an atom's unless the density has a maximum there.", "The values leave out spin–orbit coupling."], "caution": "The crystal's structure or ground state is in some doubt; see the notes after the results.", "structure": {"cell": {"a": 7.244, "b": 4.066, "c": 7.343, "beta": 108.83}, "sites": [["Y", "2m", 0.2457, 0, 0.7794], ["Y", "2n", 0.2316, 0.5, 0.2212], ["Ir", "1a", 0, 0, 0], ["Te", "1f", 0, 0.5, 0.5], ["Se", "1e", 0.5, 0.5, 0], ["Se", "1g", 0.5, 0, 0.5]], "relaxed_in": "r²SCAN+rVV10", "starting_structure": "a calculated one from the Alexandria database"}, "values": {"mean_charges_e": {"Y": 1.74, "Ir": -2.51, "Te": -1.44, "Se": -1.5}, "charges_of_unlike_sites_e": {"Se1": -1.55, "Se2": -1.45}, "mean_basin_volumes_Å3": {"Y": 16.0, "Ir": 35.8, "Te": 37.8, "Se": 33.6}}, "ground_state": {"method": "r²SCAN+rVV10", "program": "our DFT code", "energy_above_hull_meV_per_atom": 75, "magnetic_order": "antiferromagnetic"}, "notes_on_the_results": {"notes": ["The remaining notes are on the crystal's structure and ground state.", "Only some starts reach its moments, and DFT often gives such a metal moments that the real one lacks, so this one's may not be real."]}, "run_times": {"this_property": ["Our DFT code, r²SCAN+rVV10 single point with Bader charges (16 atoms, 216 k-points, spin-polarised): 79 s on 16 vCPUs (AMD EPYC)."]}}